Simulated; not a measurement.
{"property": "core-level binding energies and their shifts (XPS)", "molecule": "[AlMe2(OiPr)]2", "molecule_name": "isopropoxodimethylaluminium dimer", "structure_from": "One conformer of a single free molecule, which r²SCAN+rVV10 in our DFT code relaxed from the learned potential OrbMol's. Some such vapours are largely dimers, and some of these compounds may never have been made.", "definition": "A binding energy is the energy that takes one electron out of that atom's core shell, with the other electrons relaxed and the nuclei held, as in the main line of an X-ray photoelectron spectrum (XPS). It counts from the vacuum level. A shift is this line less the other, so that a positive one is a higher binding energy. Its initial-state part is the change in the depth of the shell's Kohn–Sham level without a hole, and its final-state part is the rest, which is negative where the hole is better screened. Satellites, multiplets and vibrations are left out.", "method": "Plane-wave PAW DFT in VASP 6.6.1, in r²SCAN, HSE06, RPBE and PBEsol, all on that one structure, with a cutoff of 450 eV, real-space projectors, Gaussian smearing of 0.05 eV and a cube 19 Å wide, with the Coulomb kernel cut off. The PAW files are Al_GW, C, H and O. Each energy is the difference of two self-consistent total energies, with and without the hole (ΔSCF). The hole is spherical and has no spin, and the rest of the core is frozen. The runs have no spin. The electron leaves the molecule. With a hole the bands' fillings are held, with few or no empty bands, so VASP's warnings of too few bands and of their order are expected. The energy is minimised until a step gains under 3 meV, or for at most 40 steps (twice, if those still gain over 30), in PBEsol from the ground state's orbitals, and then in each other functional from the last one's. That aims at the state which grows out of the ground state, though where the hole pulls an empty level down, electrons can drift into it. Charges are Bader's, from critic2, and count the hole's own. They're only a rough guide to a shift, since a hole makes its atom's basin swell, and the border between two atoms of one element moves easily.", "scale": "The calculation gives only differences, so each functional is made to match one measured line of each element, which no shift depends on: Al 2p3/2 at 72.7 eV from the Fermi level in aluminium (as given by Preobrajenski et al., 2021), with HSE06 made to match r²SCAN on AlCl3 gas instead; C 1s at 290.84 eV in CH4 gas (as given by Wang and Chong, 2025); O 1s at 539.9 eV in H2O gas (as given by Ozaki et al., 2016). ", "known_errors": "Our lab check was on free molecules. r²SCAN missed 90 measured shifts between two gases or two atoms of one by 0.14 eV on average, or 7% of their mean size (HSE06 by 0.16 eV, RPBE by 0.21 eV and PBEsol by 0.17 eV), and by 0.8 at most, and had the right sign in 86 of the 86 of 0.2 eV or more. That met our own marks. It didn't cover all of this molecule's elements. The scale of Al is set in a metallic crystal, and carries over to other materials less well. On such scales r²SCAN's binding energies of gases were off from measurements by -0.1 to +0.1 eV for Sn, -1.2 to -0.3 eV for Ti, -1.1 to -0.3 eV for Cr, +0.3 to +0.4 eV for Fe and +0.2 to +0.9 eV for Co (at most 0.3%), and no other element was tested. A distance between such a line and another element's has that error too, and shifts between like compounds should be surer. On the molecules by which we chose the PAW files, r²SCAN's shifts differed on average from those of all-electron PySCF, whose whole core relaxes, by 0.15 eV for Al (6%; 6 molecules; 0.09 eV in the final-state part alone), 0.05 eV for C (1%; 10 molecules; 0.03 eV in the final-state part alone) and 0.03 eV for O (2%; 8 molecules; 0.05 eV in the final-state part alone). A line also depends on its structure: bonds 0.02 Å shorter moved one molecule's Hf 4f by 0.22 eV.", "lines": [{"line": "Al 2p3/2", "atom": "Al1", "which_is": "Al bonded to 2 O and 2 C", "atoms_like_it_with_itself": 2, "bond_lengths_ang": {"O": [1.85, 1.85], "C": [1.96, 1.96]}, "binding_energy_eV": {"r²SCAN": 78.83, "HSE06": 78.78, "RPBE": 78.76, "PBEsol": 78.73}, "shifts": [{"from": "free AlCl3's Al bonded to 3 Cl", "eV": {"r²SCAN": -3.81, "HSE06": -3.86, "RPBE": -3.63, "PBEsol": -3.68}, "initial-state_part_in_r²SCAN_eV": -3.6, "final-state_part_in_r²SCAN_eV": -0.21}], "in_r²SCAN": {"bader_charge_without_and_with_the_hole_e": [2.35, 2.56]}}, {"line": "C 1s", "atom": "C2", "which_is": "C bonded to 3 H and Al", "atoms_like_it_with_itself": 4, "bond_lengths_ang": {"H": [1.09, 1.09, 1.09], "Al": [1.96]}, "binding_energy_eV": {"r²SCAN": 288.92, "HSE06": 288.95, "RPBE": 288.9, "PBEsol": 289.01}, "shifts": [{"from": "free CH4's C bonded to 4 H", "eV": {"r²SCAN": -1.92, "HSE06": -1.89, "RPBE": -1.94, "PBEsol": -1.83}, "initial-state_part_in_r²SCAN_eV": -0.88, "final-state_part_in_r²SCAN_eV": -1.04}], "in_r²SCAN": {"bader_charge_without_and_with_the_hole_e": [-0.65, -1.34]}}, {"line": "C 1s", "atom": "C3", "which_is": "C bonded to 3 H and C", "atoms_like_it_with_itself": 4, "bond_lengths_ang": {"H": [1.09, 1.09, 1.09], "C": [1.52]}, "binding_energy_eV": {"r²SCAN": 290.68, "HSE06": 290.69, "RPBE": 290.62, "PBEsol": 290.67}, "shifts": [{"from": "free CH4's C bonded to 4 H", "eV": {"r²SCAN": -0.16, "HSE06": -0.15, "RPBE": -0.22, "PBEsol": -0.17}, "initial-state_part_in_r²SCAN_eV": 0.61, "final-state_part_in_r²SCAN_eV": -0.77}], "in_r²SCAN": {"bader_charge_without_and_with_the_hole_e": [0.04, -1.11]}}, {"line": "C 1s", "atom": "C4", "which_is": "C bonded to H, O and 2 C", "atoms_like_it_with_itself": 2, "bond_lengths_ang": {"H": [1.1], "O": [1.44], "C": [1.52, 1.52]}, "binding_energy_eV": {"r²SCAN": 292.42, "HSE06": 292.48, "RPBE": 292.3, "PBEsol": 292.43}, "shifts": [{"from": "free CH4's C bonded to 4 H", "eV": {"r²SCAN": 1.58, "HSE06": 1.63, "RPBE": 1.46, "PBEsol": 1.59}, "initial-state_part_in_r²SCAN_eV": 2.56, "final-state_part_in_r²SCAN_eV": -0.98}], "in_r²SCAN": {"bader_charge_without_and_with_the_hole_e": [0.53, -0.56]}}, {"line": "O 1s", "atom": "O5", "which_is": "O bonded to C and 2 Al", "atoms_like_it_with_itself": 2, "bond_lengths_ang": {"C": [1.44], "Al": [1.85, 1.85]}, "binding_energy_eV": {"r²SCAN": 537.76, "HSE06": 537.72, "RPBE": 537.62, "PBEsol": 537.84}, "shifts": [{"from": "free H2O's O bonded to 2 H", "eV": {"r²SCAN": -2.14, "HSE06": -2.18, "RPBE": -2.28, "PBEsol": -2.06}, "initial-state_part_in_r²SCAN_eV": 0.08, "final-state_part_in_r²SCAN_eV": -2.22}], "in_r²SCAN": {"bader_charge_without_and_with_the_hole_e": [-1.44, -0.83]}}], "agreement_of_the_functionals": {"shifts_whose_sign_they_agree_on": 5, "shifts_whose_sign_they_disagree_on": 0, "their_mean_span": "0.16 eV, or 8% of the shifts' mean size"}, "structure": {"about": "In Å. The atoms with lines are numbered.", "atoms": ["Al1 0.00 0.00 0.00", "C2 -4.09 -0.57 -0.33", "C3 -1.87 -3.54 -1.28", "C4 -0.65 -2.78 -0.81", "O5 -1.06 -1.48 -0.35", "Al -2.51 -1.05 0.72", "H -4.53 -1.45 -0.81", "H -4.89 -0.13 0.27", "H -3.85 0.15 -1.12", "C -2.64 -2.25 2.26", "H -3.09 -3.22 2.02", "H -3.26 -1.82 3.05", "H -1.66 -2.46 2.71", "C -0.64 2.50 1.99", "C -1.86 1.73 1.53", "C -2.88 1.55 2.64", "O -1.45 0.43 1.07", "H -0.15 1.97 2.82", "H 0.08 2.62 1.18", "H -0.93 3.49 2.33", "H -2.33 2.25 0.69", "H -2.43 1.01 3.48", "H -3.75 1.00 2.29", "H -3.22 2.53 3.00", "C 1.58 -0.48 1.05", "H 2.02 0.40 1.53", "H 2.38 -0.92 0.45", "H 1.35 -1.20 1.84", "C 0.13 1.20 -1.54", "H 0.59 2.16 -1.30", "H 0.75 0.76 -2.33", "H -0.84 1.41 -1.99", "C 0.37 -2.60 -1.92", "H -2.35 -3.02 -2.10", "H -2.59 -3.67 -0.47", "H -1.58 -4.54 -1.62", "H -0.18 -3.30 0.03", "H -0.07 -2.06 -2.76", "H 1.25 -2.06 -1.57", "H 0.71 -3.58 -2.28"]}, "run_times": ["the ground state of a molecule in VASP, in PBEsol and then RPBE and then r²SCAN and then HSE06 (40 atoms): 443 s on 16 vCPUs (AMD EPYC).", "a core hole of a molecule in VASP, in PBEsol and then RPBE and then r²SCAN and then HSE06, 5 runs (40 atoms): 302 to 462 s each on 16 vCPUs (AMD EPYC, Intel Xeon)."]}